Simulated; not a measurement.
{"formula": "Sr2CuNSe", "space_group": "P4/mmm", "property": "refractive index and optical absorption", "method": {"name": "r²SCAN by independent particles, moved to HSE06's gap, without excitons, local fields, phonons or spin–orbit coupling", "program": "dft", "known_error": "In our tests on 54 crystals with direct gaps over 1.2 eV, it missed the refractive index measured below the gap by 3% on average, while Abbe numbers were about a quarter too high, and absorption near the edge was often only half the measured."}, "notes": ["The onsets share the error of HSE06's gap. In our tests on 80 compounds of Cu or Ag, HSE06 missed the measured gap by 0.35 eV on average, and was usually too narrow.", "The remaining notes are on the crystal's structure and ground state.", "r²SCAN puts Cu's and Ag's filled d levels too high, so such a compound's gap is typically 0.6 to 1.1 eV too narrow, and can close."], "values": {"refractive_index_at_long_wavelengths": 2.52, "electronic_permittivity": 6.34, "refractive_index_at_589_nm": 2.76, "refractive_index_at_589_nm_by_polarisation": {"across c": 2.63, "along c": 3.07}, "birefringence_at_long_wavelengths": 0.275, "birefringence_at_589_nm": 0.442, "abbe_number": null, "onset_of_direct_absorption_at_1_per_μm_eV": 1.66, "onset_above_band_gap_eV": 0.69, "onset_of_direct_absorption_at_10_per_μm_eV": 2.44, "direct_absorption_at_589_nm_per_μm": 6.4, "efficiency_of_an_ideal_solar_cell_0.5_μm_thick_by_direct_absorption_percent": 14.4}, "structure": {"cell": {"a": 5.295, "c": 3.774}, "sites": [["Sr", "2e", 0, 0.5, 0.5], ["Cu", "1a", 0, 0, 0], ["N", "1b", 0, 0, 0.5], ["Se", "1c", 0.5, 0.5, 0]], "relaxed_in": "r²SCAN", "starting_structure": "a calculated one from the Alexandria database"}, "ground_state": {"method": "r²SCAN", "program": "dft", "energy_above_hull_meV_per_atom": 98, "magnetic_order": "none"}, "notes_on_the_results": {"notes": ["Every transition is moved up by 0.81 eV, which makes the least direct gap 1.65 eV, as in HSE06. The band gap in HSE06 is 0.98 eV, and without phonons nothing is absorbed between the two.", "The transition across r²SCAN's least direct gap, at R, is allowed: its Kane energy 2|p|²/m is 1.11 eV, as a mean over polarisations (0.00 across c and 3.3 along c).", "Some polarisation reaches 1 per μm at 1.65 eV, and at 2.42 eV all of them do, a spread of 0.77 eV. By axis, it is first reached at 2.42 eV across c and 1.65 eV along c.", "Up to 9 eV, the mean ε₂, smoothed by 0.1 eV, has peaks of 2.2 at 2.5 eV, 7.3 at 4.7 eV and 7.0 at 5.7 eV.", "Light of 589 nm lies above the direct gap, so the index there is the real part of a complex one, which we haven't tested and which can change fast with the wavelength. The mean index doesn't rise from 656 nm to 486, where it is 2.80 and 2.66, so it has no Abbe number.", "Sunlight (AM1.5G) offers 49.6 mA/cm² above the band gap of 0.98 eV, of which a film 500 nm thick on a mirror, with no reflection at its front, absorbs 23.4 by direct transitions. With only the radiative loss of a perfect absorber with that gap, a film's efficiency would be 14.4%. With so indirect a gap a real film also absorbs with a phonon's help, as silicon does, and could be far more efficient."]}, "run_times": {"this_property": ["HSE06 single point with band energies (5 atoms, 175 k-points, bands at 2 k-points): 19 s on 16 vCPUs (Intel Xeon).", "HSE06 single point (5 atoms, 175 k-points): 6 s on 16 vCPUs (AMD EPYC).", "r²SCAN single point with independent-particle optics (5 atoms, 300 k-points, 150-point k-mesh for the optics, 61 bands, k·p interpolation between the k-points): 36 s on 4 vCPUs (Intel Xeon).", "r²SCAN single point with independent-particle optics (5 atoms, 300 k-points, 1 k-point for the optics, 18 empty bands): 14 s on 4 vCPUs (Intel Xeon).", "Together these used 10 vCPU-minutes."]}}